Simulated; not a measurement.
{"formula": "Bi2Te3", "space_group": "R-3m", "property": "point defect", "of": {"defect": "Cr on Bi's site"}, "method": {"name": "r²SCAN+rVV10 supercell at one k-point, searched from several starting structures in PBEsol, corrected for its size, and set against HSE06's band edges, with the energies of the states that are stable or nearly so from a larger supercell of 95 atoms", "program": "VASP 6.6.1, with our DFT code for the band edges and the permittivity, and pydefect 0.10.1 for the correction", "known_error": "Twenty-nine levels of Ti to Cu, nearly all in tetrahedral semiconductors, were 0.2 eV from measured ones on average, but both in gaps of over 3.5 eV were 0.8 too high; formation energies were 0.5 eV off for Schottky and Frenkel pairs, nearly all in halides, and a like calculation of neutral oxygen vacancies was 0.8 eV off; those tests had no larger supercell."}, "notes": ["Charges from +3 to −1 were calculated, in a supercell of 50 atoms whose images lie 11.6 Å apart. There, at one mean-value k-point, away from Γ, VASP relaxed 29 defect structures with PBEsol, and then, with r²SCAN+rVV10, the best at each charge that the defect held. A relaxation stops, often at its first step in the second functional, once it is predicted to gain under 4 meV more in the first or 8 meV in the second, and that gain is counted. One that runs out of steps may have up to 50 meV left. The size correction (after Kumagai and Oba) uses a static permittivity of 23 to 101 by axis.", "Where Cr has a partly filled d or f shell, its levels are less sure, since r²SCAN misplaces such a shell.", "The remaining notes are on the crystal's structure and ground state.", "The ground state's two gaps alone don't show whether spin–orbit coupling has inverted the bands.", "Without spin–orbit coupling, the gap in r²SCAN+rVV10 of a compound of Pb, Bi or Po can be far wider than the real one, as it is in PbTe and Bi₂Te₃.", "With spin–orbit coupling a gap in r²SCAN+rVV10 is usually too narrow, unless the bands are inverted, so it needn't be nearer the real one than the gap without."], "caution": "Some of these results are doubtful; see the notes after them.", "values": {"host_band_gap_eV": 0.85, "stable_charges": [0, -1], "transition_levels": [{"charges": "0/-1", "above_valence_band_eV": 0.84, "below_conduction_band_eV": 0.02}], "formation_energy_with_fermi_level_at_valence_band_top_eV": {"0": 0.3, "-1": 1.14}, "formation_energy_with_fermi_level_in_mid_gap_eV": 0.3, "growth_for_these_energies": {"favours_the_defect": "most", "chemical_potentials_from_elements_at_0_K_eV": {"Cr": -0.5, "Bi": -0.04}, "in_equilibrium_with": ["solid Cr₂Te₃ from the Materials Project"]}, "unpaired_electrons": {"0": 3, "-1": 4}}, "structure": {"cell": {"a": 4.393, "c": 31.468}, "sites": [["Bi", "6c", 0, 0, 0.3982], ["Te", "3a", 0, 0, 0], ["Te", "6c", 0, 0, 0.2141]], "relaxed_in": "r²SCAN+rVV10", "starting_structure": "a measured one from the Crystallography Open Database"}, "ground_state": {"method": "r²SCAN+rVV10", "program": "our DFT code", "energy_above_hull_meV_per_atom": 0, "magnetic_order": "none"}, "notes_on_the_results": {"notes": ["Aligned by the mean electrostatic potential, HSE06's valence-band top lies 0.15 eV below r²SCAN+rVV10's, and its conduction-band bottom 0.02 eV above r²SCAN+rVV10's, whose gap is 0.68 eV with the supercell's settings. These values leave out spin–orbit coupling, which narrows the ground state's gap by 0.63 eV. Unless it is said below, a deep level stays put while those edges move, so its depth changes by that edge's shift.", "With r²SCAN+rVV10, VASP also relaxed the states that are stable or nearly so in a larger supercell, of 95 atoms whose images lie 15.2 Å apart, and corrected them likewise. That changed their energies by −0.17 eV at 0 and −0.09 eV at −1. The results include those changes, while the structures and any other state's energy are the first cell's. Counting from the valence-band top, the first cell alone gave (0/−1) at 0.76 eV. A still larger cell might move the formation energy by up to as much again, either way.", "At a charge of 0, with three unpaired electrons and 84% of the atoms' spin on one Cr, it has 6 Te at 2.78 to 2.87 Å, where Bi had 6 Te at 3.06 to 3.26 Å, and lies 0.3 Å off the site. At a charge of −1, with four unpaired electrons and 86% of the atoms' spin on one Cr, it has 6 Te at 2.83 to 3.00 Å, where Bi had 6 Te at 3.06 to 3.26 Å, and lies 0.3 Å off the site.", "These numbers aren't settled, and are only for information. With the Fermi level at the valence-band top, the formation energy came out at 2.38 eV at a charge of +3.", "With the Fermi level at the valence-band top, the formation energy is 2.66 eV at a charge of +1. By these runs that charge is never stable, and in a larger cell the defect may not keep it.", "The level (0/−1) lies inside r²SCAN's own conduction band, and would leave the gap if it moved with that edge to HSE06's. The level (0/−1) lies so near the conduction-band bottom that the charge −1 may not be stable. Places off the site weren't searched at a charge of +3, and so small an ion may lie lower at one. Only the nearest neighbours are listed, so longer bonds may be left out.", "The remaining notes are on the crystal's structure and ground state.", "Learned potentials relaxed some other structures of this formula and put them higher, and DFT didn't calculate them, so one may still be lower."]}, "run_times": {"this_property": ["Our DFT code, r²SCAN single point, 2 runs (5 atoms): 4 s (64 k-points) and 5 s (338 k-points) on 4 vCPUs (AMD EPYC).", "Our DFT code, r²SCAN single point with band energies, 3 runs (5 atoms): from 5 s (144 k-points, bands at 23 k-points) to 10 s (144 k-points, bands at 94 k-points) on 4 vCPUs (AMD EPYC), summing to 21 s.", "Our DFT code, HSE06 single point with band energies (5 atoms, 100 k-points, bands at 6 k-points): 66 s on 16 vCPUs (AMD EPYC).", "Our DFT code, r²SCAN DFPT Γ-point phonons, permittivity and Born charges with their ground state (5 atoms, 338 k-points, 3,136-point k-mesh for the density and further k-points of its own for the field's response): 84 s on 16 vCPUs (AMD EPYC).", "pydefect, finite-size charge corrections, 29 runs: 2 to 3 s each on 4 vCPUs, summing to 69 s.", "Its runs, timed or not, include those on the perfect crystal, and any on an element, but not those behind its hull of competing phases."]}}